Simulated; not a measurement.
{"formula": "KCuMnS2", "space_group": "Cmme", "property": "magnetic ground state among collinear orders", "method": {"name": "r²SCAN", "program": "dft", "known_error": "On insulators without a U in our tests, it told rightly whether a magnet has a net moment or is an antiferromagnet in 124 of 135, missed measured ordered moments by 0.4 μB on average, and gave an order to 9 of 22 that really have none. Its competing phases and elements may have used any of our builds. Put on one zero, their energies agreed within 0.13 meV per atom in nine of ten, but about one magnetic run in fifty ended in another state."}, "notes": ["The moments are spins alone, and a site's is that within a sphere whose radius is about 0.4 of its atom's shortest bond."], "caution": "Some of these results are doubtful; see the notes after them.", "structure": {"cell": {"a": 5.807, "b": 13.477, "c": 5.555}, "sites": [["K", "4g", 0, 0.25, 0.2381], ["Cu", "4c", 0, 0, 0], ["Mn", "4b", 0.25, 0, 0.5], ["S", "8m", 0, 0.11, 0.7208]], "relaxed_in": "r²SCAN", "starting_structure": "a calculated one from the Alexandria database"}, "values": {"magnetic_order": "antiferromagnetic", "kind_of_order_is_decided_in_this_method": true, "net_moment_μB_per_formula_unit": 0.0, "site_moments_μB": {"Mn": [3.99, -3.99]}, "list_of_orders": [{"order": "the ground state's order (spins opposed in all of the Mn–Mn pairs at 2.90 Å, all at 5.55 Å and all at 6.74 Å)", "energy_meV_per_magnetic_atom": -306}, {"order": "spins opposed in all of the Mn–Mn pairs at 2.90 Å, none at 5.55 Å and all at 6.74 Å", "energy_meV_per_magnetic_atom": -304}, {"order": "spins opposed in all of the Mn–Mn pairs at 2.90 Å, all at 5.55 Å and none at 6.74 Å", "energy_meV_per_magnetic_atom": -303}, {"order": "spins opposed in half of the Mn–Mn pairs at 2.90 Å, all at 5.55 Å and half at 6.74 Å", "energy_meV_per_magnetic_atom": -162}, {"order": "parallel spins", "energy_meV_per_magnetic_atom": 0}]}, "ground_state": {"method": "r²SCAN", "program": "dft", "energy_above_hull_meV_per_atom": 17}, "notes_on_the_results": {"notes": ["By their coarse meshes of k-points, the list's energies can be several meV off.", "The crystal lies 17 meV per atom above another structure of this formula, one from our own calculations in space group I-4m2.", "Spins are opposed in all of the Mn–Mn pairs at 2.90 Å.", "This is the lowest state found from 17 collinear starts. The list's distances and energies, per Mn, are from rougher runs with fewer k-points, on one structure close to the final one. With the two compared states relaxed and with the full k-points, this state lies 255 meV per Mn below parallel spins. The list leaves out further states, from −28 up.", "Without a U, the gap in r²SCAN of a compound with moments on an open d shell can be several times too narrow."]}}